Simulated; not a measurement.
{"material": "amorphous Si₀.₇Ba₀.₃O₁.₇ on GaN", "family": "amorphous insulators on GaN and silicon carbide", "design": {"channel": "GaN", "host": "Si", "guest": "Ba", "share": 0.3, "nitrogen": 0}, "what": "one periodic stack of amorphous Si₀.₇Ba₀.₃O₁.₇ and GaN(0001), with two interfaces", "formula": "Ba13Ga120H18N120O82Si30", "method": "Quenched from the melt with the learned potential PET-MAD, and partly relaxed in r²SCAN with the channel's inner planes held. The barriers use this stack's line-up, HSE06 edges for the channel, and dielectric-dependent PBE0 edges for the vibrating glass. The channel is two mirrored halves, whose backs are capped with hydrogen and face each other across a gap.", "check_against_measurements": {"summary": "Barriers for holes were compared with 18 photoemission values from three groups, mostly of simple oxides on GaN. A change of insulator within one group's values was 0.63 eV off, against 1.03 eV for predicting no change, but among the metal oxides alone it was hardly better than predicting no change. Barriers for electrons failed the same check (1.6 eV off, no better than no change), and oxynitrides, the interface's own dipole and the other properties are unchecked.", "properties": {"barrier for holes": {"bar": "missed, with an error in a change of 0.63 eV, where 0.5 was allowed and predicting no change gives 1.03", "least_change_taken_as_resolved": "0.65 eV"}}, "failed": {"barrier for electrons": "an error in a change of 1.63 eV, against a bar of 0.50 and 1.60 for predicting no change"}}, "known_limit": "Against 12 measured cases on GaN and SiC, ten of this method's conduction edges were within about 0.8 eV, as often high as low. MgO's was about 3 eV too low, and that of an oxide of Al and Ti 1.5 eV too high. So a change in the barrier for electrons between insulators was no better than predicting none.", "caveats": ["By our own rule, a cell is partly crystallised if its cations' strongest Bragg peak is over half a perfect crystal's. Glassy ones have 0.15 to 0.4 of it, and some lie between.", "The hybrid's gaps of these glasses can miss those of real films by about 2 eV either way. Silica's is 9.9 eV against a measured 8.9 (Afanas'ev and Stesmans, 2000), and MgO's barriers on GaN are 2.3 eV for holes and 0.1 for electrons, against a measured 1.2 and 2.8 (Supardan and colleagues, 2019)."], "against_photoemission": "This very pair wasn't compared. In the check's SiO₂ on GaN, the barrier for holes is within 0.1 eV of the median of 2 series of measurements (whose values span 1.2 eV). This design may miss by another amount.", "quench_ps": 13.8, "partly_crystallised": false, "strongest_bragg_peak_of_the_cations": 0.171, "barriers_ev": {"electrons": 2.513, "holes": 2.001}, "r2scan_gap_at_one_k_point_ev": 2.409, "largest_force_left_ev_angstrom": 0.11, "structure_from_learned_potential": {"lattice_angstrom": [[9.567, 5.524, 0.0], [-9.567, 5.524, 0.0], [0.0, 0.0, 48.917]], "sites_fractional": [["Ga", 0.9916, 0.488, 0.5744], ["Ga", 0.1606, 0.8284, 0.5757], ["Ga", 0.9937, 0.9973, 0.5752], ["Ga", 0.1617, 0.3303, 0.573], ["Ga", 0.3265, 0.6659, 0.5734], ["Ga", 0.3301, 0.1613, 0.5727], ["Ga", 0.4968, 0.494, 0.5722], ["Ga", 0.6647, 0.8403, 0.5756], ["Ga", 0.4972, 0.9978, 0.5758], ["Ga", 0.6663, 0.3313, 0.571], ["Ga", 0.8324, 0.6641, 0.5729], ["Ga", 0.8428, 0.1638, 0.5691], ["N", 0.156, 0.6603, 0.5614], ["N", 0.3302, 0.9934, 0.5615], ["N", 0.1634, 0.1631, 0.5614], ["N", 0.3343, 0.502, 0.5604], ["N", 0.4959, 0.8321, 0.5611], ["N", 0.4962, 0.3293, 0.5589], ["N", 0.6629, 0.6672, 0.563], ["N", 0.8299, 0.991, 0.5587], ["N", 0.6684, 0.1626, 0.5612], ["N", 0.8323, 0.4982, 0.56], ["N", 0.9984, 0.832, 0.5601], ["N", 0.004, 0.337, 0.5575], ["Ga", 0.1645, 0.6659, 0.5212], ["Ga", 0.3327, 0.998, 0.5212], ["Ga", 0.1655, 0.1657, 0.521], ["Ga", 0.3334, 0.5008, 0.5205], ["Ga", 0.4999, 0.8334, 0.5212], ["Ga", 0.4991, 0.3329, 0.5197], ["Ga", 0.6665, 0.6677, 0.5214], ["Ga", 0.8332, 0.9975, 0.5198], ["Ga", 0.6662, 0.1652, 0.5206], ["Ga", 0.8345, 0.5004, 0.5203], ["Ga", 0.0007, 0.8338, 0.5209], ["Ga", 0.0014, 0.3352, 0.5191], ["N", 0.0, 0.5, 0.5074], ["N", 0.1667, 0.8333, 0.5074], ["N", 0.0, 0.0, 0.5074], ["N", 0.1667, 0.3333, 0.5074], ["N", 0.3333, 0.6667, 0.5074], ["N", 0.3333, 0.1667, 0.5074], ["N", 0.5, 0.5, 0.5074], ["N", 0.6667, 0.8333, 0.5074], ["N", 0.5, 0.0, 0.5074], ["N", 0.6667, 0.3333, 0.5074], ["N", 0.8333, 0.6667, 0.5074], ["N", 0.8333, 0.1667, 0.5074], ["Ga", 0.0, 0.5, 0.4674], ["Ga", 0.1667, 0.8333, 0.4674], ["Ga", 0.0, 0.0, 0.4674], ["Ga", 0.1667, 0.3333, 0.4674], ["Ga", 0.3333, 0.6667, 0.4674], ["Ga", 0.3333, 0.1667, 0.4674], ["Ga", 0.5, 0.5, 0.4674], ["Ga", 0.6667, 0.8333, 0.4674], ["Ga", 0.5, 0.0, 0.4674], ["Ga", 0.6667, 0.3333, 0.4674], ["Ga", 0.8333, 0.6667, 0.4674], ["Ga", 0.8333, 0.1667, 0.4674], ["N", 0.1667, 0.6667, 0.4543], ["N", 0.3333, 1.0, 0.4543], ["N", 0.1667, 0.1667, 0.4543], ["N", 0.3333, 0.5, 0.4543], ["N", 0.5, 0.8333, 0.4543], ["N", 0.5, 0.3333, 0.4543], ["N", 0.6667, 0.6667, 0.4543], ["N", 0.8333, 1.0, 0.4543], ["N", 0.6667, 0.1667, 0.4543], ["N", 0.8333, 0.5, 0.4543], ["N", 0.0, 0.8333, 0.4543], ["N", 1.0, 0.3333, 0.4543], ["Ga", 0.1667, 0.6667, 0.4143], ["Ga", 0.3333, 1.0, 0.4143], ["Ga", 0.1667, 0.1667, 0.4143], ["Ga", 0.3333, 0.5, 0.4143], ["Ga", 0.5, 0.8333, 0.4143], ["Ga", 0.5, 0.3333, 0.4143], ["Ga", 0.6667, 0.6667, 0.4143], ["Ga", 0.8333, 1.0, 0.4143], ["Ga", 0.6667, 0.1667, 0.4143], ["Ga", 0.8333, 0.5, 0.4143], ["Ga", 0.0, 0.8333, 0.4143], ["Ga", 1.0, 0.3333, 0.4143], ["N", 0.0, 0.5, 0.4012], ["N", 0.1667, 0.8333, 0.4012], ["N", 0.0, 0.0, 0.4012], ["N", 0.1667, 0.3333, 0.4012], ["N", 0.3333, 0.6667, 0.4012], ["N", 0.3333, 0.1667, 0.4012], ["N", 0.5, 0.5, 0.4012], ["N", 0.6667, 0.8333, 0.4012], ["N", 0.5, 0.0, 0.4012], ["N", 0.6667, 0.3333, 0.4012], ["N", 0.8333, 0.6667, 0.4012], ["N", 0.8333, 0.1667, 0.4012], ["Ga", 0.0, 0.5, 0.3612], ["Ga", 0.1667, 0.8333, 0.3612], ["Ga", 0.0, 0.0, 0.3612], ["Ga", 0.1667, 0.3333, 0.3612], ["Ga", 0.3333, 0.6667, 0.3612], ["Ga", 0.3333, 0.1667, 0.3612], ["Ga", 0.5, 0.5, 0.3612], ["Ga", 0.6667, 0.8333, 0.3612], ["Ga", 0.5, 0.0, 0.3612], ["Ga", 0.6667, 0.3333, 0.3612], ["Ga", 0.8333, 0.6667, 0.3612], ["Ga", 0.8333, 0.1667, 0.3612], ["N", 0.1667, 0.6667, 0.3481], ["N", 0.3333, 1.0, 0.3481], ["N", 0.1667, 0.1667, 0.3481], ["N", 0.3333, 0.5, 0.3481], ["N", 0.5, 0.8333, 0.3481], ["N", 0.5, 0.3333, 0.3481], ["N", 0.6667, 0.6667, 0.3481], ["N", 0.8333, 1.0, 0.3481], ["N", 0.6667, 0.1667, 0.3481], ["N", 0.8333, 0.5, 0.3481], ["N", 0.0, 0.8333, 0.3481], ["N", 1.0, 0.3333, 0.3481], ["H", 0.3333, 1.0, 0.3273], ["H", 0.1667, 0.1667, 0.3273], ["H", 0.3333, 0.5, 0.3273], ["H", 0.5, 0.8333, 0.3273], ["H", 0.6667, 0.6667, 0.3273], ["H", 0.6667, 0.1667, 0.3273], ["H", 0.8333, 0.5, 0.3273], ["H", 0.0, 0.8333, 0.3273], ["H", 1.0, 0.3333, 0.3273], ["Ga", 0.995, 0.4974, 0.0021], ["Ga", 0.1656, 0.8239, 0.9971], ["Ga", 0.0026, 0.0023, 0.0011], ["Ga", 0.1636, 0.3369, 0.9993], ["Ga", 0.3336, 0.6666, 0.0001], ["Ga", 0.3367, 0.1668, 0.9989], ["Ga", 0.4961, 0.4958, 0.9995], ["Ga", 0.6668, 0.836, 0.0016], ["Ga", 0.5029, 0.0009, 0.9996], ["Ga", 0.6688, 0.3365, 0.0011], ["Ga", 0.8323, 0.6721, 0.9994], ["Ga", 0.8342, 0.1678, 0.003], ["N", 0.1649, 0.6622, 0.0136], ["N", 0.3314, 0.9956, 0.011], ["N", 0.1703, 0.1711, 0.0116], ["N", 0.3325, 0.4994, 0.0128], ["N", 0.5009, 0.8341, 0.0136], ["N", 0.4992, 0.3321, 0.0141], ["N", 0.6627, 0.6662, 0.0124], ["N", 0.8341, 0.9984, 0.0147], ["N", 0.6658, 0.1691, 0.014], ["N", 0.8322, 0.5066, 0.0134], ["N", 0.0041, 0.8333, 0.0124], ["N", 0.9996, 0.3328, 0.0148], ["Ga", 0.1668, 0.6667, 0.053], ["Ga", 0.3327, 0.999, 0.0519], ["Ga", 0.1679, 0.168, 0.0524], ["Ga", 0.3333, 0.5, 0.0527], ["Ga", 0.5001, 0.8335, 0.0532], ["Ga", 0.4996, 0.333, 0.0532], ["Ga", 0.666, 0.6661, 0.0528], ["Ga", 0.8335, 0.9995, 0.0539], ["Ga", 0.666, 0.167, 0.0534], ["Ga", 0.833, 0.5011, 0.0532], ["Ga", 0.0012, 0.8328, 0.0525], ["Ga", 0.0007, 0.3335, 0.0539], ["N", 0.0, 0.5, 0.0662], ["N", 0.1667, 0.8333, 0.0662], ["N", 0.0, 0.0, 0.0662], ["N", 0.1667, 0.3333, 0.0662], ["N", 0.3333, 0.6667, 0.0662], ["N", 0.3333, 0.1667, 0.0662], ["N", 0.5, 0.5, 0.0662], ["N", 0.6667, 0.8333, 0.0662], ["N", 0.5, 0.0, 0.0662], ["N", 0.6667, 0.3333, 0.0662], ["N", 0.8333, 0.6667, 0.0662], ["N", 0.8333, 0.1667, 0.0662], ["Ga", 0.0, 0.5, 0.1062], ["Ga", 0.1667, 0.8333, 0.1062], ["Ga", 0.0, 0.0, 0.1062], ["Ga", 0.1667, 0.3333, 0.1062], ["Ga", 0.3333, 0.6667, 0.1062], ["Ga", 0.3333, 0.1667, 0.1062], ["Ga", 0.5, 0.5, 0.1062], ["Ga", 0.6667, 0.8333, 0.1062], ["Ga", 0.5, 0.0, 0.1062], ["Ga", 0.6667, 0.3333, 0.1062], ["Ga", 0.8333, 0.6667, 0.1062], ["Ga", 0.8333, 0.1667, 0.1062], ["N", 0.1667, 0.6667, 0.1193], ["N", 0.3333, 1.0, 0.1193], ["N", 0.1667, 0.1667, 0.1193], ["N", 0.3333, 0.5, 0.1193], ["N", 0.5, 0.8333, 0.1193], ["N", 0.5, 0.3333, 0.1193], ["N", 0.6667, 0.6667, 0.1193], ["N", 0.8333, 1.0, 0.1193], ["N", 0.6667, 0.1667, 0.1193], ["N", 0.8333, 0.5, 0.1193], ["N", 0.0, 0.8333, 0.1193], ["N", 1.0, 0.3333, 0.1193], ["Ga", 0.1667, 0.6667, 0.1593], ["Ga", 0.3333, 1.0, 0.1593], ["Ga", 0.1667, 0.1667, 0.1593], ["Ga", 0.3333, 0.5, 0.1593], ["Ga", 0.5, 0.8333, 0.1593], ["Ga", 0.5, 0.3333, 0.1593], ["Ga", 0.6667, 0.6667, 0.1593], ["Ga", 0.8333, 1.0, 0.1593], ["Ga", 0.6667, 0.1667, 0.1593], ["Ga", 0.8333, 0.5, 0.1593], ["Ga", 0.0, 0.8333, 0.1593], ["Ga", 1.0, 0.3333, 0.1593], ["N", 0.0, 0.5, 0.1724], ["N", 0.1667, 0.8333, 0.1724], ["N", 0.0, 0.0, 0.1724], ["N", 0.1667, 0.3333, 0.1724], ["N", 0.3333, 0.6667, 0.1724], ["N", 0.3333, 0.1667, 0.1724], ["N", 0.5, 0.5, 0.1724], ["N", 0.6667, 0.8333, 0.1724], ["N", 0.5, 0.0, 0.1724], ["N", 0.6667, 0.3333, 0.1724], ["N", 0.8333, 0.6667, 0.1724], ["N", 0.8333, 0.1667, 0.1724], ["Ga", 0.0, 0.5, 0.2124], ["Ga", 0.1667, 0.8333, 0.2124], ["Ga", 0.0, 0.0, 0.2124], ["Ga", 0.1667, 0.3333, 0.2124], ["Ga", 0.3333, 0.6667, 0.2124], ["Ga", 0.3333, 0.1667, 0.2124], ["Ga", 0.5, 0.5, 0.2124], ["Ga", 0.6667, 0.8333, 0.2124], ["Ga", 0.5, 0.0, 0.2124], ["Ga", 0.6667, 0.3333, 0.2124], ["Ga", 0.8333, 0.6667, 0.2124], ["Ga", 0.8333, 0.1667, 0.2124], ["N", 0.1667, 0.6667, 0.2255], ["N", 0.3333, 1.0, 0.2255], ["N", 0.1667, 0.1667, 0.2255], ["N", 0.3333, 0.5, 0.2255], ["N", 0.5, 0.8333, 0.2255], ["N", 0.5, 0.3333, 0.2255], ["N", 0.6667, 0.6667, 0.2255], ["N", 0.8333, 1.0, 0.2255], ["N", 0.6667, 0.1667, 0.2255], ["N", 0.8333, 0.5, 0.2255], ["N", 0.0, 0.8333, 0.2255], ["N", 1.0, 0.3333, 0.2255], ["H", 0.3333, 1.0, 0.2463], ["H", 0.1667, 0.1667, 0.2463], ["H", 0.3333, 0.5, 0.2463], ["H", 0.5, 0.8333, 0.2463], ["H", 0.6667, 0.6667, 0.2463], ["H", 0.6667, 0.1667, 0.2463], ["H", 0.8333, 0.5, 0.2463], ["H", 0.0, 0.8333, 0.2463], ["H", 1.0, 0.3333, 0.2463], ["Si", 0.9805, 0.817, 0.622], ["O", 0.9656, 0.8001, 0.6555], ["O", 0.3249, 0.8137, 0.9177], ["O", 0.2465, 0.9417, 0.8058], ["Si", 0.6372, 0.0046, 0.6283], ["O", 0.1457, 0.6841, 0.7861], ["O", 0.2308, 0.894, 0.7059], ["O", 0.9567, 0.3059, 0.9218], ["O", 0.3748, 0.1871, 0.9614], ["O", 0.9219, 0.1103, 0.8307], ["Si", 0.8384, 0.1801, 0.9026], ["Ba", 0.2915, 0.0233, 0.6579], ["O", 0.925, 0.1054, 0.8914], ["O", 0.4834, 0.3616, 0.8253], ["Si", 0.6884, 0.0231, 0.9519], ["O", 0.9498, 0.4504, 0.9659], ["Ba", 0.8037, 0.4797, 0.651], ["O", 0.3822, 0.5787, 0.6432], ["Si", 0.2914, 0.6582, 0.6397], ["O", 0.5409, 0.9969, 0.963], ["O", 0.1321, 0.8336, 0.6136], ["O", 0.13, 0.06, 0.9045], ["O", 0.7031, 0.4757, 0.7527], ["Ba", 0.9522, 0.5378, 0.7334], ["O", 0.8239, 0.7381, 0.7692], ["Ba", 0.8355, 0.5387, 0.9231], ["O", 0.9253, 0.7141, 0.7064], ["O", 0.6731, 0.9013, 0.6116], ["O", 0.2523, 0.1849, 0.7664], ["O", 0.5201, 0.3379, 0.919], ["Si", 0.5804, 0.6209, 0.697], ["O", 0.252, 0.6759, 0.7296], ["Ba", 0.5017, 0.2509, 0.7743], ["O", 0.4734, 0.4406, 0.6132], ["Si", 0.7824, 0.0266, 0.8148], ["Si", 0.873, 0.7804, 0.6838], ["O", 0.1387, 0.3581, 0.9621], ["O", 0.1384, 0.5584, 0.653], ["O", 0.8728, 0.2414, 0.74], ["Si", 0.5071, 0.9842, 0.8234], ["O", 0.8535, 0.6688, 0.6105], ["O", 0.9778, 0.9531, 0.6117], ["O", 0.4221, 0.8546, 0.8003], ["Si", 0.8486, 0.8622, 0.9509], ["O", 0.9441, 0.4075, 0.6885], ["O", 0.3532, 0.7889, 0.6613], ["Si", 0.1337, 0.1515, 0.7885], ["O", 0.8009, 0.2575, 0.8796], ["O", 0.3206, 0.9105, 0.7558], ["O", 0.5254, 0.2876, 0.6539], ["Si", 0.4884, 0.8428, 0.681], ["O", 0.8604, 0.868, 0.9181], ["Ba", 0.269, 0.3229, 0.9175], ["O", 0.7052, 0.8777, 0.9601], ["O", 0.6372, 0.9656, 0.8328], ["Si", 0.9702, 0.985, 0.8956], ["O", 0.3091, 0.3527, 0.8637], ["Si", 0.9139, 0.245, 0.771], ["Si", 0.0748, 0.421, 0.6723], ["Ba", 0.0869, 0.977, 0.7303], ["O", 0.8851, 0.9251, 0.6929], ["O", 0.022, 0.9803, 0.7885], ["O", 0.0128, 0.2859, 0.6515], ["O", 0.8196, 0.7103, 0.9618], ["Si", 0.2493, 0.7164, 0.9429], ["O", 0.2024, 0.2196, 0.8178], ["Si", 0.9473, 0.7695, 0.8543], ["O", 0.3012, 0.7037, 0.609], ["O", 0.6106, 0.9612, 0.6618], ["O", 0.4468, 0.4625, 0.6972], ["O", 0.9286, 0.8939, 0.8677], ["Si", 0.6752, 0.6031, 0.7566], ["O", 0.6398, 0.6572, 0.7279], ["Si", 0.0442, 0.4121, 0.9466], ["O", 0.3623, 0.1718, 0.61], ["Si", 0.281, 0.8412, 0.7862], ["O", 0.9848, 0.99, 0.9641], ["O", 0.7559, 0.8741, 0.8031], ["O", 0.2074, 0.3878, 0.6087], ["Si", 0.3344, 0.2677, 0.8398], ["O", 0.7844, 0.1254, 0.7891], ["O", 0.2407, 0.1944, 0.7009], ["Ba", 0.8281, 0.1184, 0.6949], ["O", 0.4719, 0.9126, 0.709], ["Ba", 0.7411, 0.3839, 0.8423], ["O", 0.1613, 0.7771, 0.9607], ["O", 0.5554, 0.1381, 0.8138], ["Ba", 0.4882, 0.6212, 0.8211], ["O", 0.0502, 0.2251, 0.7752], ["O", 0.6597, 0.3587, 0.9639], ["O", 0.5386, 0.5612, 0.7754], ["Si", 0.513, 0.3367, 0.9517], ["O", 0.9776, 0.4109, 0.7806], ["O", 0.1381, 0.5574, 0.9294], ["Si", 0.5029, 0.3022, 0.6225], ["O", 0.8218, 0.1487, 0.9662], ["O", 0.3047, 0.1117, 0.8504], ["Ba", 0.0668, 0.3283, 0.8526], ["Ba", 0.2909, 0.4783, 0.7494], ["O", 0.2321, 0.5148, 0.8037], ["O", 0.5086, 0.0107, 0.614], ["Si", 0.3118, 0.839, 0.7243], ["Si", 0.2933, 0.3376, 0.6859], ["O", 0.011, 0.5075, 0.8297], ["O", 0.6498, 0.3511, 0.6075], ["O", 0.7072, 0.6524, 0.6761], ["O", 0.523, 0.7253, 0.69], ["O", 0.39, 0.9342, 0.8483], ["Si", 0.3337, 0.4294, 0.6288], ["O", 0.1878, 0.4042, 0.6917], ["O", 0.3434, 0.6819, 0.9635], ["O", 0.1184, 0.8362, 0.8532], ["O", 0.2936, 0.3164, 0.653], ["O", 0.8931, 0.753, 0.822], ["Si", 0.0951, 0.5315, 0.8021], ["Si", 0.2589, 0.956, 0.8394], ["Si", 0.9268, 0.2665, 0.623], ["O", 0.943, 0.4114, 0.6107], ["O", 0.7034, 0.0594, 0.9195], ["O", 0.947, 0.175, 0.6003], ["Si", 0.8777, 0.8371, 0.7962], ["Ba", 0.3671, 0.0391, 0.9097], ["O", 0.7641, 0.167, 0.6337], ["O", 0.8639, 0.6249, 0.8702], ["O", 0.4823, 0.4598, 0.9625]]}, "structure_after_r2scan": {"lattice_angstrom": [[9.567, 5.524, 0.0], [-9.567, 5.524, 0.0], [0.0, 0.0, 48.917]], "sites_fractional": [["Ga", 0.9924, 0.4892, 0.5745], ["Ga", 0.1618, 0.8299, 0.5758], ["Ga", 0.9949, 0.9984, 0.5749], ["Ga", 0.1626, 0.3319, 0.5732], ["Ga", 0.3272, 0.6674, 0.5736], ["Ga", 0.3314, 0.1626, 0.5729], ["Ga", 0.4976, 0.4954, 0.5721], ["Ga", 0.6658, 0.8417, 0.5756], ["Ga", 0.4984, 0.9987, 0.576], ["Ga", 0.6672, 0.3326, 0.5712], ["Ga", 0.8336, 0.6655, 0.5729], ["Ga", 0.8437, 0.165, 0.5694], ["N", 0.1569, 0.6617, 0.5615], ["N", 0.3315, 0.9949, 0.5617], ["N", 0.1648, 0.1648, 0.5616], ["N", 0.3353, 0.5035, 0.5605], ["N", 0.4967, 0.8332, 0.5612], ["N", 0.4973, 0.3307, 0.559], ["N", 0.664, 0.6685, 0.563], ["N", 0.8312, 0.9927, 0.5588], ["N", 0.6695, 0.164, 0.5613], ["N", 0.8332, 0.4994, 0.56], ["N", 0.9996, 0.8331, 0.5601], ["N", 0.0049, 0.3381, 0.5577], ["Ga", 0.1644, 0.666, 0.5213], ["Ga", 0.3329, 0.9983, 0.5213], ["Ga", 0.1658, 0.1661, 0.5211], ["Ga", 0.3335, 0.501, 0.5206], ["Ga", 0.4999, 0.8336, 0.5212], ["Ga", 0.4992, 0.3329, 0.5197], ["Ga", 0.6667, 0.668, 0.5214], ["Ga", 0.8333, 0.9978, 0.5198], ["Ga", 0.6663, 0.1654, 0.5207], ["Ga", 0.8346, 0.5006, 0.5203], ["Ga", 0.0008, 0.8339, 0.5209], ["Ga", 0.0016, 0.3353, 0.5192], ["N", 0.0, 0.5, 0.5074], ["N", 0.1667, 0.8333, 0.5074], ["N", 0.0, 0.0, 0.5074], ["N", 0.1667, 0.3333, 0.5074], ["N", 0.3333, 0.6667, 0.5074], ["N", 0.3333, 0.1667, 0.5074], ["N", 0.5, 0.5, 0.5074], ["N", 0.6667, 0.8333, 0.5074], ["N", 0.5, 0.0, 0.5074], ["N", 0.6667, 0.3333, 0.5074], ["N", 0.8333, 0.6667, 0.5074], ["N", 0.8333, 0.1667, 0.5074], ["Ga", 0.0, 0.5, 0.4674], ["Ga", 0.1667, 0.8333, 0.4674], ["Ga", 0.0, 0.0, 0.4674], ["Ga", 0.1667, 0.3333, 0.4674], ["Ga", 0.3333, 0.6667, 0.4674], ["Ga", 0.3333, 0.1667, 0.4674], ["Ga", 0.5, 0.5, 0.4674], ["Ga", 0.6667, 0.8333, 0.4674], ["Ga", 0.5, 0.0, 0.4674], ["Ga", 0.6667, 0.3333, 0.4674], ["Ga", 0.8333, 0.6667, 0.4674], ["Ga", 0.8333, 0.1667, 0.4674], ["N", 0.1667, 0.6667, 0.4543], ["N", 0.3333, 1.0, 0.4543], ["N", 0.1667, 0.1667, 0.4543], ["N", 0.3333, 0.5, 0.4543], ["N", 0.5, 0.8333, 0.4543], ["N", 0.5, 0.3333, 0.4543], ["N", 0.6667, 0.6667, 0.4543], ["N", 0.8333, 1.0, 0.4543], ["N", 0.6667, 0.1667, 0.4543], ["N", 0.8333, 0.5, 0.4543], ["N", 0.0, 0.8333, 0.4543], ["N", 1.0, 0.3333, 0.4543], ["Ga", 0.1667, 0.6667, 0.4143], ["Ga", 0.3333, 1.0, 0.4143], ["Ga", 0.1667, 0.1667, 0.4143], ["Ga", 0.3333, 0.5, 0.4143], ["Ga", 0.5, 0.8333, 0.4143], ["Ga", 0.5, 0.3333, 0.4143], ["Ga", 0.6667, 0.6667, 0.4143], ["Ga", 0.8333, 1.0, 0.4143], ["Ga", 0.6667, 0.1667, 0.4143], ["Ga", 0.8333, 0.5, 0.4143], ["Ga", 0.0, 0.8333, 0.4143], ["Ga", 1.0, 0.3333, 0.4143], ["N", 0.0, 0.5, 0.4012], ["N", 0.1667, 0.8333, 0.4012], ["N", 0.0, 0.0, 0.4012], ["N", 0.1667, 0.3333, 0.4012], ["N", 0.3333, 0.6667, 0.4012], ["N", 0.3333, 0.1667, 0.4012], ["N", 0.5, 0.5, 0.4012], ["N", 0.6667, 0.8333, 0.4012], ["N", 0.5, 0.0, 0.4012], ["N", 0.6667, 0.3333, 0.4012], ["N", 0.8333, 0.6667, 0.4012], ["N", 0.8333, 0.1667, 0.4012], ["Ga", 0.0, 0.5, 0.3612], ["Ga", 0.1667, 0.8333, 0.3612], ["Ga", 0.0, 0.0, 0.3612], ["Ga", 0.1667, 0.3333, 0.3612], ["Ga", 0.3333, 0.6667, 0.3612], ["Ga", 0.3333, 0.1667, 0.3612], ["Ga", 0.5, 0.5, 0.3612], ["Ga", 0.6667, 0.8333, 0.3612], ["Ga", 0.5, 0.0, 0.3612], ["Ga", 0.6667, 0.3333, 0.3612], ["Ga", 0.8333, 0.6667, 0.3612], ["Ga", 0.8333, 0.1667, 0.3612], ["N", 0.1667, 0.6667, 0.3481], ["N", 0.3333, 1.0, 0.3481], ["N", 0.1667, 0.1667, 0.3481], ["N", 0.3333, 0.5, 0.3481], ["N", 0.5, 0.8333, 0.3481], ["N", 0.5, 0.3333, 0.3481], ["N", 0.6667, 0.6667, 0.3481], ["N", 0.8333, 1.0, 0.3481], ["N", 0.6667, 0.1667, 0.3481], ["N", 0.8333, 0.5, 0.3481], ["N", 0.0, 0.8333, 0.3481], ["N", 1.0, 0.3333, 0.3481], ["H", 0.3333, 1.0, 0.3273], ["H", 0.1667, 0.1667, 0.3273], ["H", 0.3333, 0.5, 0.3273], ["H", 0.5, 0.8333, 0.3273], ["H", 0.6667, 0.6667, 0.3273], ["H", 0.6667, 0.1667, 0.3273], ["H", 0.8333, 0.5, 0.3273], ["H", 0.0, 0.8333, 0.3273], ["H", 1.0, 0.3333, 0.3273], ["Ga", 0.996, 0.4988, 0.0025], ["Ga", 0.1698, 0.8262, 0.9967], ["Ga", 0.0039, 0.003, 0.0012], ["Ga", 0.1637, 0.338, 0.999], ["Ga", 0.3353, 0.6673, 0.0003], ["Ga", 0.3381, 0.1686, 0.9991], ["Ga", 0.4969, 0.4971, 0.9995], ["Ga", 0.6677, 0.837, 0.0015], ["Ga", 0.5047, 0.0026, 0.9995], ["Ga", 0.6699, 0.3379, 0.0011], ["Ga", 0.8336, 0.6733, 0.9994], ["Ga", 0.8349, 0.1684, 0.0028], ["N", 0.1667, 0.6642, 0.0134], ["N", 0.3336, 0.9977, 0.0111], ["N", 0.1712, 0.1725, 0.0115], ["N", 0.3329, 0.4994, 0.0128], ["N", 0.5024, 0.8357, 0.0135], ["N", 0.5006, 0.3338, 0.0141], ["N", 0.664, 0.6676, 0.0123], ["N", 0.8351, 0.9993, 0.0146], ["N", 0.6671, 0.1704, 0.0139], ["N", 0.833, 0.5079, 0.0135], ["N", 0.0066, 0.8342, 0.0121], ["N", 0.0001, 0.3338, 0.0147], ["Ga", 0.167, 0.6672, 0.053], ["Ga", 0.333, 0.9992, 0.0519], ["Ga", 0.168, 0.1684, 0.0524], ["Ga", 0.3332, 0.4997, 0.0527], ["Ga", 0.5003, 0.8338, 0.0532], ["Ga", 0.4998, 0.3333, 0.0532], ["Ga", 0.666, 0.6663, 0.0528], ["Ga", 0.8335, 0.9997, 0.0538], ["Ga", 0.666, 0.1671, 0.0534], ["Ga", 0.8329, 0.5013, 0.0533], ["Ga", 0.0017, 0.8329, 0.0524], ["Ga", 0.0007, 0.3335, 0.0538], ["N", 0.0, 0.5, 0.0662], ["N", 0.1667, 0.8333, 0.0662], ["N", 0.0, 0.0, 0.0662], ["N", 0.1667, 0.3333, 0.0662], ["N", 0.3333, 0.6667, 0.0662], ["N", 0.3333, 0.1667, 0.0662], ["N", 0.5, 0.5, 0.0662], ["N", 0.6667, 0.8333, 0.0662], ["N", 0.5, 0.0, 0.0662], ["N", 0.6667, 0.3333, 0.0662], ["N", 0.8333, 0.6667, 0.0662], ["N", 0.8333, 0.1667, 0.0662], ["Ga", 0.0, 0.5, 0.1062], ["Ga", 0.1667, 0.8333, 0.1062], ["Ga", 0.0, 0.0, 0.1062], ["Ga", 0.1667, 0.3333, 0.1062], ["Ga", 0.3333, 0.6667, 0.1062], ["Ga", 0.3333, 0.1667, 0.1062], ["Ga", 0.5, 0.5, 0.1062], ["Ga", 0.6667, 0.8333, 0.1062], ["Ga", 0.5, 0.0, 0.1062], ["Ga", 0.6667, 0.3333, 0.1062], ["Ga", 0.8333, 0.6667, 0.1062], ["Ga", 0.8333, 0.1667, 0.1062], ["N", 0.1667, 0.6667, 0.1193], ["N", 0.3333, 1.0, 0.1193], ["N", 0.1667, 0.1667, 0.1193], ["N", 0.3333, 0.5, 0.1193], ["N", 0.5, 0.8333, 0.1193], ["N", 0.5, 0.3333, 0.1193], ["N", 0.6667, 0.6667, 0.1193], ["N", 0.8333, 1.0, 0.1193], ["N", 0.6667, 0.1667, 0.1193], ["N", 0.8333, 0.5, 0.1193], ["N", 0.0, 0.8333, 0.1193], ["N", 1.0, 0.3333, 0.1193], ["Ga", 0.1667, 0.6667, 0.1593], ["Ga", 0.3333, 1.0, 0.1593], ["Ga", 0.1667, 0.1667, 0.1593], ["Ga", 0.3333, 0.5, 0.1593], ["Ga", 0.5, 0.8333, 0.1593], ["Ga", 0.5, 0.3333, 0.1593], ["Ga", 0.6667, 0.6667, 0.1593], ["Ga", 0.8333, 1.0, 0.1593], ["Ga", 0.6667, 0.1667, 0.1593], ["Ga", 0.8333, 0.5, 0.1593], ["Ga", 0.0, 0.8333, 0.1593], ["Ga", 1.0, 0.3333, 0.1593], ["N", 0.0, 0.5, 0.1724], ["N", 0.1667, 0.8333, 0.1724], ["N", 0.0, 0.0, 0.1724], ["N", 0.1667, 0.3333, 0.1724], ["N", 0.3333, 0.6667, 0.1724], ["N", 0.3333, 0.1667, 0.1724], ["N", 0.5, 0.5, 0.1724], ["N", 0.6667, 0.8333, 0.1724], ["N", 0.5, 0.0, 0.1724], ["N", 0.6667, 0.3333, 0.1724], ["N", 0.8333, 0.6667, 0.1724], ["N", 0.8333, 0.1667, 0.1724], ["Ga", 0.0, 0.5, 0.2124], ["Ga", 0.1667, 0.8333, 0.2124], ["Ga", 0.0, 0.0, 0.2124], ["Ga", 0.1667, 0.3333, 0.2124], ["Ga", 0.3333, 0.6667, 0.2124], ["Ga", 0.3333, 0.1667, 0.2124], ["Ga", 0.5, 0.5, 0.2124], ["Ga", 0.6667, 0.8333, 0.2124], ["Ga", 0.5, 0.0, 0.2124], ["Ga", 0.6667, 0.3333, 0.2124], ["Ga", 0.8333, 0.6667, 0.2124], ["Ga", 0.8333, 0.1667, 0.2124], ["N", 0.1667, 0.6667, 0.2255], ["N", 0.3333, 1.0, 0.2255], ["N", 0.1667, 0.1667, 0.2255], ["N", 0.3333, 0.5, 0.2255], ["N", 0.5, 0.8333, 0.2255], ["N", 0.5, 0.3333, 0.2255], ["N", 0.6667, 0.6667, 0.2255], ["N", 0.8333, 1.0, 0.2255], ["N", 0.6667, 0.1667, 0.2255], ["N", 0.8333, 0.5, 0.2255], ["N", 0.0, 0.8333, 0.2255], ["N", 1.0, 0.3333, 0.2255], ["H", 0.3333, 1.0, 0.2463], ["H", 0.1667, 0.1667, 0.2463], ["H", 0.3333, 0.5, 0.2463], ["H", 0.5, 0.8333, 0.2463], ["H", 0.6667, 0.6667, 0.2463], ["H", 0.6667, 0.1667, 0.2463], ["H", 0.8333, 0.5, 0.2463], ["H", 0.0, 0.8333, 0.2463], ["H", 1.0, 0.3333, 0.2463], ["Si", 0.9817, 0.8206, 0.6221], ["O", 0.9663, 0.8051, 0.6555], ["O", 0.3423, 0.8086, 0.9169], ["O", 0.2615, 0.9577, 0.8065], ["Si", 0.6398, 0.0064, 0.6286], ["O", 0.1606, 0.7003, 0.7873], ["O", 0.2388, 0.9051, 0.7075], ["O", 0.9474, 0.317, 0.9219], ["O", 0.3772, 0.1894, 0.9615], ["O", 0.9343, 0.1122, 0.8331], ["Si", 0.8423, 0.1837, 0.9025], ["Ba", 0.2917, 0.0284, 0.6589], ["O", 0.9444, 0.1204, 0.8941], ["O", 0.4915, 0.3713, 0.8264], ["Si", 0.6904, 0.0245, 0.9515], ["O", 0.9554, 0.4611, 0.966], ["Ba", 0.8064, 0.4852, 0.6511], ["O", 0.3855, 0.5835, 0.6432], ["Si", 0.2941, 0.6625, 0.64], ["O", 0.5427, 0.9993, 0.9626], ["O", 0.1332, 0.8373, 0.6137], ["O", 0.1357, 0.0561, 0.906], ["O", 0.7115, 0.485, 0.7547], ["Ba", 0.9593, 0.5471, 0.7334], ["O", 0.8281, 0.7498, 0.7695], ["Ba", 0.834, 0.5376, 0.9226], ["O", 0.9303, 0.7218, 0.7063], ["O", 0.6759, 0.9044, 0.6115], ["O", 0.2596, 0.1939, 0.7661], ["O", 0.5226, 0.3393, 0.9189], ["Si", 0.5822, 0.6244, 0.6978], ["O", 0.2595, 0.686, 0.7303], ["Ba", 0.5078, 0.2577, 0.7757], ["O", 0.4744, 0.4431, 0.6132], ["Si", 0.7949, 0.0428, 0.8169], ["Si", 0.875, 0.7864, 0.6839], ["O", 0.1345, 0.3561, 0.9616], ["O", 0.1412, 0.5622, 0.6534], ["O", 0.8716, 0.2429, 0.7418], ["Si", 0.5173, 0.9955, 0.8255], ["O", 0.8556, 0.6718, 0.6106], ["O", 0.9782, 0.9556, 0.6114], ["O", 0.436, 0.8684, 0.8019], ["Si", 0.8498, 0.8637, 0.951], ["O", 0.9455, 0.4117, 0.6888], ["O", 0.3557, 0.7927, 0.6618], ["Si", 0.1428, 0.1596, 0.7887], ["O", 0.8052, 0.2531, 0.8779], ["O", 0.3382, 0.9226, 0.7568], ["O", 0.5284, 0.2927, 0.6542], ["Si", 0.4913, 0.8465, 0.6813], ["O", 0.8615, 0.8717, 0.9182], ["Ba", 0.2713, 0.324, 0.9174], ["O", 0.707, 0.8797, 0.96], ["O", 0.6491, 0.9794, 0.8348], ["Si", 0.9773, 0.9901, 0.8968], ["O", 0.3147, 0.3629, 0.864], ["Si", 0.9255, 0.2591, 0.7722], ["Si", 0.0762, 0.4245, 0.6727], ["Ba", 0.0887, 0.983, 0.7307], ["O", 0.8873, 0.9309, 0.6931], ["O", 0.0319, 0.9881, 0.7887], ["O", 0.0141, 0.2902, 0.6518], ["O", 0.8221, 0.7118, 0.9617], ["Si", 0.2616, 0.7176, 0.9425], ["O", 0.2128, 0.2293, 0.8178], ["Si", 0.9523, 0.7792, 0.8544], ["O", 0.303, 0.7066, 0.6092], ["O", 0.6142, 0.9609, 0.6617], ["O", 0.4485, 0.4659, 0.6973], ["O", 0.9335, 0.902, 0.8685], ["Si", 0.6804, 0.6108, 0.758], ["O", 0.6398, 0.6565, 0.7287], ["Si", 0.0446, 0.4169, 0.9466], ["O", 0.3648, 0.1746, 0.6102], ["Si", 0.2966, 0.8563, 0.7874], ["O", 0.9861, 0.9912, 0.9641], ["O", 0.7653, 0.8955, 0.8018], ["O", 0.2093, 0.3912, 0.6088], ["Si", 0.3413, 0.2769, 0.8405], ["O", 0.8026, 0.1568, 0.7936], ["O", 0.2423, 0.1961, 0.7003], ["Ba", 0.8281, 0.1238, 0.6957], ["O", 0.4788, 0.9212, 0.709], ["Ba", 0.746, 0.3888, 0.8417], ["O", 0.184, 0.7927, 0.9597], ["O", 0.5634, 0.1489, 0.8159], ["Ba", 0.4992, 0.6303, 0.8237], ["O", 0.0563, 0.2311, 0.7761], ["O", 0.6614, 0.3599, 0.9639], ["O", 0.5457, 0.5709, 0.7771], ["Si", 0.5152, 0.3388, 0.9517], ["O", 0.0046, 0.4304, 0.7786], ["O", 0.1432, 0.5608, 0.9295], ["Si", 0.5048, 0.3058, 0.6227], ["O", 0.8224, 0.1513, 0.966], ["O", 0.3109, 0.1219, 0.8515], ["Ba", 0.0736, 0.3398, 0.8527], ["Ba", 0.3018, 0.4909, 0.751], ["O", 0.2462, 0.5302, 0.8054], ["O", 0.5115, 0.0129, 0.6141], ["Si", 0.3213, 0.8497, 0.7253], ["Si", 0.2946, 0.3415, 0.6862], ["O", 0.014, 0.5129, 0.8286], ["O", 0.6513, 0.3544, 0.6076], ["O", 0.7092, 0.6579, 0.6766], ["O", 0.5238, 0.7283, 0.691], ["O", 0.3966, 0.9433, 0.8497], ["Si", 0.3358, 0.4336, 0.6289], ["O", 0.1889, 0.4073, 0.6921], ["O", 0.3487, 0.6779, 0.9638], ["O", 0.1231, 0.845, 0.8526], ["O", 0.2958, 0.3214, 0.6532], ["O", 0.8925, 0.7648, 0.8225], ["Si", 0.1093, 0.5459, 0.8023], ["Si", 0.2674, 0.9675, 0.8403], ["Si", 0.9274, 0.2693, 0.6234], ["O", 0.9441, 0.4141, 0.6108], ["O", 0.7083, 0.0595, 0.919], ["O", 0.9476, 0.1779, 0.6007], ["Si", 0.8826, 0.8505, 0.7964], ["Ba", 0.3647, 0.0322, 0.9142], ["O", 0.7655, 0.1692, 0.6342], ["O", 0.8705, 0.6335, 0.8701], ["O", 0.4845, 0.4618, 0.9624]]}, "definitions": "The barrier for holes is the channel's valence edge less the insulator's, and that for electrons is the insulator's conduction edge less the channel's. By our own rule, the glass's valence edge passes over one filled level for every 20 anions, which in oxides usually puts it 0.2 to 0.7 eV under the highest, and with nitrogen can put it further. Its conduction edge passes over up to as many empty levels that are spread over fewer than ten atoms.", "run_times": ["r²SCAN and HSE06 on the channel's crystal (4 atoms): 11 s on 16 vCPUs (Intel Xeon).", "melt, quench and vibrations of the glass with PET-MAD, 6 runs (108 atoms): 2,152 to 2,339 s each on 4 vCPUs (AMD EPYC).", "r²SCAN relaxation of the glass in the DFT code, 6 runs (108 atoms): 234 to 599 s each on 16 vCPUs (AMD EPYC).", "levels of the glass in the DFT code, once with HSE06 and twice with dielectric-dependent PBE0, 6 runs (108 atoms): 282 to 669 s each on 16 vCPUs (AMD EPYC, Intel Xeon).", "melt and quench of the insulator on the channel with PET-MAD, 10 runs (293 atoms): 601 to 5,399 s each on 16 vCPUs (AMD EPYC, Intel Xeon).", "r²SCAN relaxation of the stack in the DFT code, 10 runs (383 atoms): 411 to 1,844 s each on 16 vCPUs (AMD EPYC, Intel Xeon)."]}